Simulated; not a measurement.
{"formula": "Sr5Bi2OS", "space_group": "P4/mmm", "property": "Bader charges", "method": {"name": "r²SCAN+rVV10, with Bader's analysis of the density", "program": "our DFT code", "known_error": "In our tests on over 100 crystals, our DFT code's and VASP's mean charges of an element differed by 0.01 e in the median, and by about 0.3 e at most, in perchlorates, where our DFT code's match a calculation with all the electrons."}, "notes": ["Sites are numbered by element in the order of the structure's list, and are given only where an element's atoms differ by 0.05 e or more.", "A Bader charge is not an oxidation state: in a salt it's usually smaller, and in an alloy it also counts how the atoms share the space.", "Our own script averages the atoms' charges, and gives any maximum of the density on a bond between two like atoms of a non-metal or metalloid to those atoms.", "The values leave out spin–orbit coupling.", "The remaining notes are on the crystal's structure and ground state.", "Without spin–orbit coupling, the gap in r²SCAN+rVV10 of a compound of Pb, Bi or Po can be far wider than the real one, as it is in PbTe and Bi₂Te₃.", "With spin–orbit coupling a gap in r²SCAN+rVV10 is usually too narrow, so it needn't be nearer the real one than the gap without."], "structure": {"cell": {"a": 4.886, "c": 11.716}, "sites": [["Sr", "1a", 0, 0, 0], ["Sr", "2e", 0, 0.5, 0.5], ["Sr", "2h", 0.5, 0.5, 0.2458], ["Bi", "2g", 0, 0, 0.2895], ["O", "1d", 0.5, 0.5, 0.5], ["S", "1c", 0.5, 0.5, 0]], "relaxed_in": "r²SCAN+rVV10", "starting_structure": "a calculated one from the Alexandria database"}, "values": {"mean_charges_e": {"Sr": 1.43, "Bi": -2.0, "O": -1.54, "S": -1.59}, "charges_of_unlike_sites_e": {"Sr1": 1.53, "Sr2": 1.37, "Sr3": 1.43}, "mean_basin_volumes_Å3": {"Sr": 20.6, "Bi": 56.7, "O": 17.1, "S": 46.1}}, "ground_state": {"method": "r²SCAN+rVV10", "program": "our DFT code", "energy_above_hull_meV_per_atom": 76, "magnetic_order": "none"}, "run_times": {"this_property": ["Our DFT code, r²SCAN+rVV10 single point with Bader charges (9 atoms, 128 k-points): 17 s on 4 vCPUs (AMD EPYC)."]}}